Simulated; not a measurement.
{"subject": "Segregation of S in place of Si to the coincidence interface of tetragonal MoSi2(110) with Ru(0001)", "series": ["Guests in place of Si at the coincidence interface of tetragonal MoSi2(110) with Ru(0001), in which the guest changes", "S in place of Si at the interfaces of MoSi2 (C11b), in which the other material or the faces that meet changes"], "method": "Plane-wave PAW r²SCAN, at a cutoff of 450 eV, with no spin–orbit coupling, zero-point energy or entropy. The periodic cell has 202 sites and one guest for every 1.24 nm² of the interface, 11.9 Å from its images. Its size is fixed, and its second interface, whose atoms are held, is 13.5 Å away across the MoSi2. The learned potential PET-MAD proposed forms at the interface from 116 starts. r²SCAN relaxed 8 of those forms, mostly the likeliest to be lowest. The perfect crystal, in a cell of 81 sites, was searched likewise. Throughout, the perfect crystal included, the guest replaces one Si atom. It may prefer another sort of site, which isn't compared here. A guest beside a vacancy wasn't tried, and a large one may lie lower there. Nor was it tried on the sites of the Ru or inside that, where it may lie lower. Relaxations ran to 0.015 eV/Å, looser than the program's default, on 4 k-points with a Gaussian smearing of 0.25 eV. Each energy is a single point on 21 k-points, at a smearing of 0.15 eV, with a search for lower electronic states, extrapolated to no smearing. In those the program solves a few k-points and interpolates to the rest, which isn't its default, and the search's trials take a coarser mesh. The other cells' meshes are about as dense. The other methods are such single points on r²SCAN's lowest structures, scaled to their own volume of MoSi2: PBEsol (360 eV, lengths × 0.9978) and RPBE (360 eV, lengths × 1.0101). Neighbours are an element's atoms up to 1.25 times as far as its nearest. A segregation energy is a form's energy less that of the guest's lowest form in the perfect crystal, so a negative one means that the interface binds it. The perfect crystal's lowest form was also relaxed in r²SCAN in a cell of 432 sites. That changes its lowest energy by -0.15 eV in r²SCAN, -0.11 eV in PBEsol and -0.08 eV in RPBE, and the segregation energies count from there. Whether the guest would dissolve or precipitate isn't tested.", "known_errors": "In our tests on 6 cases at interfaces, twice the area moved the lowest segregation energy by 0.04 eV on average (8% of the mean size, and at most 0.11 eV), and the change in the work of separation by 0.07 eV on average (8% of the mean size, and at most 0.18 eV). Harder searches on other potentials found a form over 0.05 eV lower, in the bulk or at the interface, in none of 20 random cases, and on the faces in 4 of 20. None of those tests had a compound wire or SiO2. In MoSi2 and WSi2 a defect's energy can converge slowly with the cell's size. So a weak binding's sign may differ at a lower coverage. ", "lab_check": "Too few measurements could be compared to pass or fail our segregation energies at interfaces. Against the only one, a loosely measured enthalpy at Al's interface with Al₂O₃, r²SCAN bound the guest too weakly, by 57% of the measured size.", "clean_interface": {"method": "r²SCAN", "surface_cells_of_wire_and_partner": [7, 19], "angle_between_their_shortest_lattice_vectors_deg": 4.2, "wire_strain_percent": 0, "partner_principal_strains_percent": [1.6, 1.3], "wire_thickness_A": 13.5, "partner_thickness_A": 8.6, "wire_atoms_in_a_full_layer": 21, "wire_atoms_added_at_the_interface": 0, "wires_outer_layers": [{"atoms": 21, "spacing_from_the_partners_first_layer_A": 2.22}], "pairs_across_the_interface": {"Mo-Ru": {"shortest_A": 2.49, "within_3.6_A": {"pairs_per_nm2": 21.8, "mean_A": 2.98}}, "Si-Ru": {"shortest_A": 2.32, "within_3.08_A": {"pairs_per_nm2": 26.6, "mean_A": 2.64}}}, "work_of_separation_J_m2": 4.24, "work_of_parting_one_layer_within_the_wire_J_m2": 3.73, "found_by": "learned potentials' searches over translations and the number of the wire's formula units, with the lowest forms relaxed in r²SCAN. The orientation and termination were chosen, and the interface was kept sharp."}, "in_the_perfect_crystal": [{"form": "in place of Si", "r²SCAN": {"site_without_the_guest": {"neighbours": "9 Si at a mean 2.88 Å and 5 Mo at a mean 2.60 Å", "Voronoi_volume_A3": 13.4}, "guest_to_neighbours_A": {"Mo": [2.54, 2.54, 2.54, 2.54, 2.64], "Si": [2.62, 2.72, 2.72, 2.72, 2.72, 3.22, 3.22, 3.22, 3.22]}, "guest_Voronoi_volume_A3": 13.6, "largest_move_of_the_host_A": 0.09, "guest_Bader_charge_e": -0.89}}], "at_the_interface": [{"form": "in place of Si, 1.3 Å from the plane", "such_places_per_nm2": 0.81, "r²SCAN": {"site_without_the_guest": {"neighbours": "1 Ru at a mean 2.40 Å, 6 Si at a mean 2.76 Å and 4 Mo at a mean 2.57 Å", "Voronoi_volume_A3": 13.2}, "guest_to_neighbours_A": {"Ru": [2.37], "Mo": [2.49, 2.53, 2.56, 2.57], "Si": [2.63, 2.73, 2.73, 2.75, 3.15, 3.16]}, "guest_Voronoi_volume_A3": 13.6, "largest_move_of_the_host_A": 0.12, "guest_Bader_charge_e": -0.89, "segregation_energy_eV": -1.21}}, {"form": "in place of Si, 1.2 Å from the plane", "such_places_per_nm2": 0.81, "r²SCAN": {"site_without_the_guest": {"neighbours": "1 Ru at a mean 2.36 Å, 6 Si at a mean 2.78 Å and 4 Mo at a mean 2.60 Å", "Voronoi_volume_A3": 13.4}, "guest_to_neighbours_A": {"Ru": [2.34], "Mo": [2.49, 2.5, 2.56, 2.59], "Si": [2.66, 2.7, 2.71, 2.78, 3.14, 3.18]}, "guest_Voronoi_volume_A3": 13.6, "largest_move_of_the_host_A": 0.17, "guest_Bader_charge_e": -0.85, "segregation_energy_eV": -1.05}}, {"form": "in place of Si, 1.2 Å from the plane", "such_places_per_nm2": 0.81, "r²SCAN": {"site_without_the_guest": {"neighbours": "1 Ru at a mean 2.32 Å, 4 Mo at a mean 2.60 Å and 5 Si at a mean 2.70 Å", "Voronoi_volume_A3": 13.3}, "guest_to_neighbours_A": {"Ru": [2.3], "Mo": [2.44, 2.5, 2.55, 2.64], "Si": [2.64, 2.65, 2.75, 2.78, 3.11, 3.21]}, "guest_Voronoi_volume_A3": 13.4, "largest_move_of_the_host_A": 0.18, "guest_Bader_charge_e": -0.86, "segregation_energy_eV": -0.93}}, {"form": "in place of Si, 1.2 Å from the plane", "such_places_per_nm2": 0.81, "r²SCAN": {"site_without_the_guest": {"neighbours": "1 Ru at a mean 2.35 Å, 4 Mo at a mean 2.59 Å and 5 Si at a mean 2.69 Å", "Voronoi_volume_A3": 13.2}, "guest_to_neighbours_A": {"Ru": [2.33], "Mo": [2.45, 2.54, 2.55, 2.57], "Si": [2.63, 2.7, 2.71, 2.71, 3.13, 3.21]}, "guest_Voronoi_volume_A3": 13.3, "largest_move_of_the_host_A": 0.14, "guest_Bader_charge_e": -0.87, "segregation_energy_eV": -0.91}}, {"form": "in place of Si, 3.4 Å from the plane", "such_places_per_nm2": 0.81, "r²SCAN": {"site_without_the_guest": {"neighbours": "5 Mo at a mean 2.60 Å and 9 Si at a mean 2.89 Å", "Voronoi_volume_A3": 13.5}, "guest_to_neighbours_A": {"Mo": [2.46, 2.52, 2.53, 2.54, 2.65], "Si": [2.63, 2.73, 2.74, 2.75, 2.86, 3.15, 3.23, 3.24, 3.27]}, "guest_Voronoi_volume_A3": 13.7, "largest_move_of_the_host_A": 0.13, "guest_Bader_charge_e": -0.9, "segregation_energy_eV": -0.73}}, {"form": "in place of Si, 1.0 Å from the plane (the roomiest site)", "such_places_per_nm2": 0.81, "r²SCAN": {"site_without_the_guest": {"neighbours": "3 Ru at a mean 2.71 Å, 4 Si at a mean 2.63 Å and 4 Mo at a mean 2.66 Å", "Voronoi_volume_A3": 13.6}, "guest_to_neighbours_A": {"Ru": [2.37], "Mo": [2.51, 2.56, 2.57, 2.6], "Si": [2.64, 2.66, 2.74, 2.74, 3.19, 3.25]}, "guest_Voronoi_volume_A3": 13.6, "largest_move_of_the_host_A": 0.21, "guest_Bader_charge_e": -0.82, "segregation_energy_eV": -0.56}}, {"form": "in place of Si, 1.0 Å from the plane (the tightest site)", "such_places_per_nm2": 0.81, "r²SCAN": {"site_without_the_guest": {"neighbours": "3 Ru at a mean 2.55 Å, 4 Mo at a mean 2.61 Å and 6 Si at a mean 2.88 Å", "Voronoi_volume_A3": 13.1}, "guest_to_neighbours_A": {"Ru": [2.44, 2.56, 2.61], "Mo": [2.45, 2.46, 2.54, 2.77], "Si": [2.72, 2.79, 2.82, 2.82, 3.29, 3.32]}, "guest_Voronoi_volume_A3": 13.1, "largest_move_of_the_host_A": 0.12, "guest_Bader_charge_e": -0.82, "segregation_energy_eV": -0.23}}], "lowest_form": {"segregation_energy_eV": {"r²SCAN": -1.21, "PBEsol": -1.09, "RPBE": -1.1}, "agreement": "The methods agree on the sign. In r²SCAN, PBEsol and RPBE the interface binds the guest. They span 0.12 eV, or 10% of the largest."}, "cohesion": {"method": "The cell is parted between its two materials by 13 Å of vacuum, with a dipole correction, and relaxed. The change in the work of separation is the guest's energy on the faces less that in its lowest form at the interface (Rice and Wang's measure), so a positive one strengthens it and a negative one embrittles it. This is ideal brittle parting, with no plasticity, and it matters only as far as the guest gathers there. r²SCAN relaxed 3 of the potential's forms on the faces. The two materials stay joined at the cell's second interface.", "lab_check": "This sort missed its lab check, of the sign of a guest's effect on adhesion. With the guest in the lowest form that counted on either face, r²SCAN (in some cases r²SCAN+rVV10) had the right sign in 12 of 13 cases where it lowers a measured adhesion, and in 6 of 11 where it raises one (3 of 11 before we found values on oxides' faces unsound, and stopped counting them). With the guest kept on the wire's face those were 9 of 13 and 9 of 11. Most of the measurements are loose, and a bare face can be far more reactive than a real one.", "with_the_guest_on_the_face_of_the_wire": {"form": "1.5 Å beyond the outermost plane of the face of MoSi2, with one Si site left empty 1.9 Å away", "r²SCAN": {"site_without_the_guest": {"neighbours": "4 Si at a mean 2.61 Å and 4 Mo at a mean 2.61 Å"}, "guest_off_that_site_A": 1.91, "guest_to_neighbours_A": {"Si": [2.13], "Mo": [2.64, 2.64]}, "largest_move_of_the_host_A": 0.16, "guest_Bader_charge_e": -1.17, "change_in_work_function_eV": 0.26, "segregation_energy_eV": -2.64}, "change_in_work_of_separation_eV_per_guest": {"r²SCAN": -1.42, "PBEsol": -0.86, "RPBE": -1.44}, "at_this_coverage": {"r²SCAN": {"J_m2": -0.18, "percent_of_the_clean_work": -4.3}}, "agreement": "The methods agree on the sign. In r²SCAN, PBEsol and RPBE it lowers the work of this parting, which isn't the easiest. They span 0.58 eV, or 40% of the largest."}, "with_the_guest_on_the_face_of_the_other_material": {"form": "1.6 Å beyond the outermost plane of the face of Ru, with one Si site left empty on the other face", "r²SCAN": {"site_without_the_guest": {"neighbours": "4 Si at a mean 2.61 Å and 4 Mo at a mean 2.61 Å"}, "guest_to_neighbours_A": {"Ru": [2.29, 2.3, 2.3]}, "largest_move_of_the_host_A": 0.15, "guest_Bader_charge_e": -0.52, "change_in_work_function_eV": 0.06, "segregation_energy_eV": -3.35}, "change_in_work_of_separation_eV_per_guest": {"r²SCAN": -2.14, "PBEsol": -1.65, "RPBE": -2.05}, "at_this_coverage": {"r²SCAN": {"J_m2": -0.28, "percent_of_the_clean_work": -6.5}}, "agreement": "The methods agree on the sign. In r²SCAN, PBEsol and RPBE it lowers the work of separation of the interface. They span 0.49 eV, or 23% of the largest."}, "notes_on_the_results": {"doubts": ["The clean MoSi2 parts more easily within itself, so this isn't where the joint would break, and its own atoms may also gain by staying on the other face."]}}, "structure": {"about": "The lowest form at the interface, relaxed in r²SCAN, in Å, from the guest outwards. The interface is normal to z.", "cell": [[11.283, 3.918, 0.0], [2.226, 11.755, 0.0], [-0.141, 0.486, 22.089]], "atoms": "S 0.00 0.00 0.00; Ru -0.08 -0.03 2.37; Mo -1.12 -0.64 -2.13; Mo 0.00 -2.53 0.04; Mo -2.21 1.28 0.03; Mo 2.21 1.30 0.01; Si 1.16 0.67 -2.26; Si 2.33 -1.40 0.20; Si 0.02 2.72 0.23; Si -2.40 -1.32 0.22; Si 1.14 -1.97 -2.17; Si -1.14 1.98 -2.18; Ru 2.67 -0.26 2.32; Ru 1.46 2.28 2.36; Ru -1.23 2.46 2.34; Ru -1.63 -2.27 2.34; Ru 1.18 -2.51 2.38; Ru -2.81 0.17 2.39; Si -1.12 -3.25 -2.15; Si -3.39 0.65 -2.15; Mo 3.38 -0.66 -2.17; Mo 1.10 3.27 -2.18; Si 4.39 0.08 0.11; Si -2.25 3.81 0.13; Si -0.03 -0.01 -4.44; Si 3.36 1.96 -2.18; Si -2.21 -3.87 0.15; Si 2.20 3.88 0.24; Si -3.41 -1.97 -2.14; Si 2.26 -3.88 0.24; Si -4.51 -0.03 0.24; Ru 1.25 -0.89 4.43; Ru 0.04 1.56 4.43; Ru -1.49 -0.71 4.43; Mo 0.00 -2.60 -4.43; Si -2.26 -1.30 -4.43; Mo -2.27 1.30 -4.43; Si 2.27 -1.30 -4.43; Ru 4.21 1.96 2.21; Si 0.00 2.63 -4.43; Mo 2.25 1.31 -4.45; Ru -0.48 -4.67 2.15; Mo 1.13 -4.55 -2.17; Mo -3.39 3.26 -2.17; Si 3.41 -3.27 -2.14; Si -1.14 4.59 -2.14; Si 4.46 2.71 0.01; Ru 0.34 4.64 2.44; Ru -3.92 2.68 2.26; Ru 3.79 -2.69 2.46; Si -4.60 2.59 0.01; Mo -0.02 5.29 0.06; Mo 4.58 -2.66 0.06; Mo -4.59 -2.66 0.07; Ru -4.29 -1.99 2.45; Si 0.08 -5.33 0.00; Ru 2.79 1.35 4.45; Ru -0.27 -3.19 4.45; Ru -2.67 1.78 4.45; Ru -3.17 -4.51 2.24; Ru 3.10 4.55 2.39; Ru 4.00 -1.08 4.43; Mo -3.39 -4.56 -2.16; Si 3.36 4.57 -2.17; Ru -1.15 4.04 4.44; Ru 1.61 3.82 4.50; Ru 2.41 -3.41 4.51; Ru -3.04 -3.00 4.44; Ru -4.22 -0.46 4.52; Si 4.50 -0.01 -4.42; Si 2.23 3.91 -4.43; Si -2.27 -3.92 -4.42; Si 2.26 -3.92 -4.43; Si -2.29 3.92 -4.43; Si -4.53 -0.01 -4.44; Si -1.14 -5.87 -2.17; Ru -0.06 0.00 6.56; Mo -1.14 -0.65 -6.69; Si 1.13 0.66 -6.70; Si 0.02 -5.21 -4.42; Mo -4.52 -2.61 -4.43; Mo 4.52 -2.61 -4.43; Si -4.51 2.62 -4.43; Si 4.52 2.62 -4.43; Mo -0.02 5.23 -4.43; Mo 5.64 3.26 -2.19; Mo 4.49 5.21 0.01; Si -5.65 -3.27 -2.16; Si -4.50 -5.23 0.20; Ru -1.59 -2.32 6.45; Ru 1.46 2.22 6.54; Ru 2.68 -0.22 6.53; Si 1.11 -1.96 -6.70; Si -1.15 1.95 -6.71; Ru 1.13 -2.43 6.56; Ru -2.78 0.22 6.53; Ru -1.25 2.46 6.54; Ru 4.34 3.57 4.41; Ru -3.86 4.25 4.41; Ru -1.84 -5.46 4.41; Mo 3.38 -0.65 -6.68; Si -1.12 -3.26 -6.69; Mo 1.11 3.27 -6.69; Si -3.38 0.66 -6.71; Ru 5.72 4.35 2.36; Ru -5.89 -4.44 2.16; Si -3.40 -1.96 -6.69; Si 3.36 1.96 -6.70; Ru -5.76 -2.78 4.41; Ru 3.86 -2.68 6.46; Ru 4.22 2.03 6.55; Ru 0.27 4.73 6.55; Ru -0.44 -4.77 6.54; Ru -3.97 2.67 6.55; Ru -4.34 -2.07 6.55; Mo 1.14 -4.57 -6.68; Mo -3.40 3.26 -6.69; Si -4.50 -5.22 -4.42; Ru 3.10 6.15 4.42; Si 3.41 -3.26 -6.69; Si -1.14 4.58 -6.69; Mo 4.49 5.23 -4.44; Ru -4.56 -5.24 4.42; Si 5.60 5.86 -2.20; Si -5.63 -5.88 -2.14; Ru 4.54 6.73 2.36; Ru 3.06 4.55 6.45; Ru -4.63 -6.82 2.21; Ru -3.15 -4.56 6.52; Ru -1.53 -0.79 8.51; Mo -3.38 -4.57 -6.68; Si 3.37 4.58 -6.70; Ru 1.25 -0.83 8.74; Ru 0.08 1.66 8.80; Si -0.01 0.00 -8.96; Si -1.14 -5.88 -6.69; Ru 2.78 1.41 8.65; Ru -0.25 -3.21 8.61; Ru -2.64 1.72 8.73; Mo -0.01 -2.60 -8.94; Si 2.27 -1.30 -8.94; Mo 2.24 1.32 -8.95; Si -5.63 -3.26 -6.69; Mo -2.26 1.30 -8.96; Mo 5.63 3.26 -6.69; Si -2.25 -1.29 -8.99; Si -0.02 2.62 -8.99; Ru 5.91 5.90 4.43; Ru 1.67 3.83 8.50; Ru 2.37 -3.41 8.58; Ru -2.99 -2.95 8.58; Ru 4.00 -1.16 8.61; Ru -4.18 -0.50 8.63; Ru 5.74 4.32 6.52; Ru -1.19 4.03 8.76; Ru -5.86 -4.34 6.55; Si 4.48 -0.01 -8.91; Si 2.27 -3.92 -8.96; Si -2.26 -3.92 -8.97; Si -4.53 -0.01 -8.96; Si 2.22 3.92 -8.99; Si -2.29 3.91 -8.98; Ru 4.28 3.65 8.59; Ru -3.93 4.33 8.52; Si 0.02 -5.21 -8.93; Mo -4.51 -2.61 -8.94; Mo 4.52 -2.62 -8.94; Si -4.52 2.61 -8.95; Mo -0.04 5.23 -8.95; Si 4.51 2.62 -8.97; Ru -1.89 -5.47 8.70; Ru 4.60 6.74 6.54; Si 5.61 5.87 -6.70; Ru -4.67 -6.83 6.52; Si -5.65 -5.89 -6.70; Ru -5.72 -2.75 8.65; Mo -1.23 -0.13 10.89; Si 1.07 1.08 10.86; Ru 3.15 6.16 8.60; Ru -4.58 -5.26 8.63; Si 1.02 -1.58 10.96; Si -1.30 2.45 10.77; Si -1.30 -2.73 10.74; Mo 4.49 5.21 -8.95; Si -4.52 -5.22 -8.96; Mo 3.25 -0.17 10.94; Si -3.51 -1.51 10.77; Si -3.58 1.09 10.84; Si 3.22 2.48 10.78; Si 3.30 -2.76 10.73; Mo 0.91 3.79 10.90; Mo 0.99 -4.07 10.96; Mo -3.55 3.70 10.90; Si -1.33 5.16 10.85; Ru 5.95 5.83 8.79; Mo -3.55 -4.08 10.92; Si -1.20 -5.36 10.96; Si 3.21 5.01 10.73; Mo 5.49 3.71 10.91; Si -5.68 -3.28 -11.04; Si -5.83 -5.39 10.76; Si 5.40 6.45 10.96"}, "run_times": ["relaxations with the learned potential PET-MAD, which propose the guest's sites, 3 runs (81 to 202 atoms): 40 to 549 s each on 16 vCPUs (AMD EPYC, Intel Xeon).", "r²SCAN relaxation, 3 runs (81 atoms): 43 to 68 s each on 8 vCPUs (AMD EPYC).", "r²SCAN single point, with a search for lower electronic states, in the DFT code, 4 runs (81 atoms): 231 to 327 s each on 8 vCPUs (AMD EPYC).", "PBEsol stresses of the perfect crystal, for its lattice, in the DFT code (3 atoms): 20 s on 16 vCPUs (AMD EPYC).", "PBEsol single point, with a search for lower electronic states, in the DFT code, 4 runs (81 atoms): 78 to 176 s each on 8 vCPUs (AMD EPYC, Intel Xeon).", "RPBE stresses of the perfect crystal, for its lattice, in the DFT code (3 atoms): 19 s on 16 vCPUs (AMD EPYC).", "RPBE single point, with a search for lower electronic states, in the DFT code, 4 runs (81 atoms): 97 to 116 s each on 8 vCPUs (AMD EPYC).", "r²SCAN relaxation, 10 runs (202 atoms): 242 to 1,220 s each on 16 vCPUs (AMD EPYC, Intel Xeon).", "r²SCAN single point, with a search for lower electronic states, in the DFT code, 2 runs (202 atoms): 53 to 83 s each on one H200.", "r²SCAN single point, with a search for lower electronic states, in the DFT code, 7 runs (202 atoms): 825 to 3,095 s each on 16 vCPUs (AMD EPYC, Intel Xeon).", "PBEsol single point, with a search for lower electronic states, in the DFT code, 4 runs (202 to 432 atoms): 21 to 43 s each on one H100.", "PBEsol single point, with a search for lower electronic states, in the DFT code, 2 runs (202 atoms): 26 to 37 s each on one H200.", "RPBE single point, with a search for lower electronic states, in the DFT code, 4 runs (202 to 432 atoms): 19 to 45 s each on one H100.", "RPBE single point, with a search for lower electronic states, in the DFT code, 2 runs (202 atoms): 26 to 37 s each on one H200.", "r²SCAN relaxation (202 atoms): 16 s on one H200.", "r²SCAN relaxation, 5 runs (202 to 432 atoms): 18 to 47 s each on one H100.", "r²SCAN single point, with a search for lower electronic states, in the DFT code, 4 runs (202 to 432 atoms): 57 to 82 s each on one H100.", "PBEsol single point, with a search for lower electronic states, in the DFT code (202 atoms): 1,361 s on 16 vCPUs (Intel Xeon).", "RPBE single point, with a search for lower electronic states, in the DFT code (202 atoms): 1,407 s on 16 vCPUs (Intel Xeon).", "rev-vdW-DF2 stresses of the perfect crystal, for its lattice, in the DFT code (3 atoms): 36 s on 16 vCPUs (Intel Xeon).", "rev-vdW-DF2 single point, with a search for lower electronic states, in the DFT code, 2 runs (81 atoms): 99 to 112 s each on 8 vCPUs (AMD EPYC).", "rev-vdW-DF2 single point, with a search for lower electronic states, in the DFT code, 2 runs (432 atoms): 23 to 34 s each on one H100."]}